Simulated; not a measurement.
{"formula": "Sc2Si9B36C", "space_group": "Cm", "property": "electric field gradients and quadrupole couplings", "method": {"name": "r²SCAN", "program": "dft", "known_error": "In our tests on 74 crystals, 83 quadrupole couplings of various elements lay typically 10% from the measured ones, and within 25% four times in five, though small ones can be far off."}, "notes": ["The gradients are for atoms at rest. Vzz is the tensor's principal value of largest size. A coupling is the size of eQVzz/h, for the isotope's tabulated quadrupole moment Q (Stone, IAEA, INDC(NDS)-0833, 2021). A site's number counts its element's sites in the structure's order.", "The remaining notes are on the crystal's structure and ground state.", "In an intermetallic compound, boride, carbide or silicide of a transition metal, the gap in r²SCAN can be too wide as well as too narrow."], "caution": "Some of these results are doubtful; see the notes after them.", "structure": {"cell": {"a": 12.399, "b": 10.061, "c": 7.943, "beta": 105.45}, "sites": [["Sc", "4b", 0.0019, 0.2509, -0.0027], ["Si", "2a", 0.0119, 0, 0.8411], ["Si", "2a", 0.1763, 0, 0.0739], ["Si", "2a", 0.3184, 0, 0.9287], ["Si", "2a", 0.4858, 0, 0.1551], ["Si", "2a", 0.7946, 0, 0.4569], ["Si", "4b", 0.2093, 0.1948, 0.2438], ["Si", "4b", 0.2911, 0.1936, 0.7571], ["B", "2a", 0.6235, 0, 0.0542], ["B", "2a", 0.7326, 0, 0.7739], ["B", "2a", 0.755, 0, 0.2043], ["B", "2a", 0.8715, 0, 0.9352], ["B", "4b", 0.0143, 0.157, 0.6777], ["B", "4b", 0.0385, 0.0865, 0.4805], ["B", "4b", 0.0528, 0.3248, 0.7011], ["B", "4b", 0.0925, 0.2211, 0.3774], ["B", "4b", 0.1029, 0.3708, 0.5168], ["B", "4b", 0.1326, 0.2069, 0.6082], ["B", "4b", 0.138, 0.4097, 0.8716], ["B", "4b", 0.2133, 0.3548, 0.0799], ["B", "4b", 0.2834, 0.3563, 0.9104], ["B", "4b", 0.3584, 0.4094, 0.1245], ["B", "4b", 0.3694, 0.1999, 0.3924], ["B", "4b", 0.4013, 0.3545, 0.4944], ["B", "4b", 0.4098, 0.214, 0.6261], ["B", "4b", 0.4469, 0.3213, 0.3013], ["B", "4b", 0.4616, 0.0837, 0.5226], ["B", "4b", 0.4893, 0.1516, 0.3264], ["C", "2a", 0.6826, 0, 0.5656]], "relaxed_in": "r²SCAN", "starting_structure": "a guess, made by putting other elements into another crystal's structure, and relaxing or resizing it with learned potentials"}, "values": {"sites": {"Sc": {"Vzz_1e21_V_per_m2": 1.5, "asymmetry": 0.03, "isotope": "45Sc", "quadrupole_coupling_size_MHz": 7.96, "highest_NQR_line_MHz": 1.7}, "Si1": {"Vzz_1e21_V_per_m2": 2.66, "asymmetry": 0.27}, "Si2": {"Vzz_1e21_V_per_m2": 1.56, "asymmetry": 0.64}, "Si3": {"Vzz_1e21_V_per_m2": 1.48, "asymmetry": 0.61}, "Si4": {"Vzz_1e21_V_per_m2": 2.73, "asymmetry": 0.31}, "Si5": {"Vzz_1e21_V_per_m2": -0.34, "asymmetry": 0.27}, "Si6": {"Vzz_1e21_V_per_m2": -3.78, "asymmetry": 0.96}, "Si7": {"Vzz_1e21_V_per_m2": 3.48, "asymmetry": 0.97}, "B1": {"Vzz_1e21_V_per_m2": 0.66, "asymmetry": 0.34, "Vzz_axis": "along b", "isotope": "11B", "quadrupole_coupling_size_MHz": 0.645, "highest_NQR_line_MHz": 0.328}, "B2": {"Vzz_1e21_V_per_m2": -1.23, "asymmetry": 0.25, "Vzz_axis": "towards a neighbouring C", "isotope": "11B", "quadrupole_coupling_size_MHz": 1.21, "highest_NQR_line_MHz": 0.609}, "B3": {"Vzz_1e21_V_per_m2": -1.67, "asymmetry": 0.09, "Vzz_axis": "towards a neighbouring Si", "isotope": "11B", "quadrupole_coupling_size_MHz": 1.64, "highest_NQR_line_MHz": 0.82}, "B4": {"Vzz_1e21_V_per_m2": -0.48, "asymmetry": 0.32, "Vzz_axis": "at 64° to its shortest bond (to B)", "isotope": "11B", "quadrupole_coupling_size_MHz": 0.471, "highest_NQR_line_MHz": 0.24}, "B5": {"Vzz_1e21_V_per_m2": -0.39, "asymmetry": 0.85, "Vzz_axis": "at 44° to its shortest bond (to B)", "isotope": "11B", "quadrupole_coupling_size_MHz": 0.384, "highest_NQR_line_MHz": 0.214}, "B6": {"Vzz_1e21_V_per_m2": -1.39, "asymmetry": 0.21, "Vzz_axis": "along b (towards a neighbouring B)", "isotope": "11B", "quadrupole_coupling_size_MHz": 1.36, "highest_NQR_line_MHz": 0.685}, "B7": {"Vzz_1e21_V_per_m2": -0.97, "asymmetry": 0.33, "Vzz_axis": "towards a neighbouring B", "isotope": "11B", "quadrupole_coupling_size_MHz": 0.948, "highest_NQR_line_MHz": 0.483}, "B8": {"Vzz_1e21_V_per_m2": -0.63, "asymmetry": 0.18, "Vzz_axis": "at 61° to its shortest bond (to B)", "isotope": "11B", "quadrupole_coupling_size_MHz": 0.62, "highest_NQR_line_MHz": 0.312}, "B9": {"Vzz_1e21_V_per_m2": -1.03, "asymmetry": 0.36, "Vzz_axis": "towards a neighbouring C", "isotope": "11B", "quadrupole_coupling_size_MHz": 1.01, "highest_NQR_line_MHz": 0.517}, "B10": {"Vzz_1e21_V_per_m2": -0.49, "asymmetry": 0.88, "Vzz_axis": "at 53° to its shortest bond (to B)", "isotope": "11B", "quadrupole_coupling_size_MHz": 0.486, "highest_NQR_line_MHz": 0.272}, "B11": {"Vzz_1e21_V_per_m2": -1.14, "asymmetry": 0.34, "Vzz_axis": "towards a neighbouring B", "isotope": "11B", "quadrupole_coupling_size_MHz": 1.12, "highest_NQR_line_MHz": 0.57}, "B12": {"Vzz_1e21_V_per_m2": 0.67, "asymmetry": 0.69, "Vzz_axis": "at 70° to its shortest bond (to B)", "isotope": "11B", "quadrupole_coupling_size_MHz": 0.655, "highest_NQR_line_MHz": 0.353}, "B13": {"Vzz_1e21_V_per_m2": -0.62, "asymmetry": 0.83, "Vzz_axis": "at 39° to its shortest bond (to B)", "isotope": "11B", "quadrupole_coupling_size_MHz": 0.61, "highest_NQR_line_MHz": 0.338}, "B14": {"Vzz_1e21_V_per_m2": -0.98, "asymmetry": 0.28, "Vzz_axis": "towards a neighbouring B", "isotope": "11B", "quadrupole_coupling_size_MHz": 0.967, "highest_NQR_line_MHz": 0.49}, "B15": {"Vzz_1e21_V_per_m2": 0.57, "asymmetry": 0.7, "Vzz_axis": "at 79° to its shortest bond (to B)", "isotope": "11B", "quadrupole_coupling_size_MHz": 0.555, "highest_NQR_line_MHz": 0.3}, "B16": {"Vzz_1e21_V_per_m2": -1.47, "asymmetry": 0.13, "Vzz_axis": "towards a neighbouring Si", "isotope": "11B", "quadrupole_coupling_size_MHz": 1.44, "highest_NQR_line_MHz": 0.723}, "B17": {"Vzz_1e21_V_per_m2": 0.68, "asymmetry": 0.64, "Vzz_axis": "at 86° to its shortest bond (to B)", "isotope": "11B", "quadrupole_coupling_size_MHz": 0.663, "highest_NQR_line_MHz": 0.353}, "B18": {"Vzz_1e21_V_per_m2": -0.82, "asymmetry": 0.18, "Vzz_axis": "towards a neighbouring B", "isotope": "11B", "quadrupole_coupling_size_MHz": 0.802, "highest_NQR_line_MHz": 0.403}, "B19": {"Vzz_1e21_V_per_m2": -1.55, "asymmetry": 0.29, "Vzz_axis": "along b (towards a neighbouring B)", "isotope": "11B", "quadrupole_coupling_size_MHz": 1.52, "highest_NQR_line_MHz": 0.771}, "B20": {"Vzz_1e21_V_per_m2": -0.31, "asymmetry": 0.84, "Vzz_axis": "at 43° to its shortest bond (to B)", "isotope": "11B", "quadrupole_coupling_size_MHz": 0.302, "highest_NQR_line_MHz": 0.168}, "C": {"Vzz_1e21_V_per_m2": -0.87, "asymmetry": 0.01}}}, "ground_state": {"method": "r²SCAN", "program": "dft", "energy_above_hull_meV_per_atom": 0, "magnetic_order": "none"}, "notes_on_the_results": {"notes": ["By Löwdin's projections, B16's p orbital along the axis of Vzz holds 1.01 electrons, and the two across it 0.74 each on average; B19's p orbital along the axis of Vzz holds 0.93 electrons, and the two across it 0.70 each on average; B3's p orbital along the axis of Vzz holds 1.02 electrons, and the two across it 0.73 each on average. These counts move charge from anions to cations, so they compare only between sites with like neighbours, and to about 0.03 electron. In our tests such counts followed large changes of a gradient, but not always those of about 10%.", "Where the asymmetry is near 1, Vzz's sign and axis say little."]}, "run_times": {"this_property": ["r²SCAN single point with electric field gradients (48 atoms, 90 k-points): 18 s on 16 vCPUs (AMD EPYC).", "r²SCAN single point (48 atoms, 90 k-points): 25 s on 16 vCPUs (AMD EPYC).", "Together these used 11 vCPU-minutes."]}}